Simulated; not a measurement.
{"formula": "GeS", "space_group": "Pnma", "property": "relaxed structure and ground state", "method": {"name": "optB88-vdW", "program": "VASP 6.6.1", "in_general": "The crystal is relaxed with density functional theory in VASP, a plane-wave PAW code, using optB88-vdW, a nonlocal van der Waals functional, with spin. DFT starts from a learned potential's guess (PET-MAD or PET-OMat) where that lies near the starting structure, and from the starting structure too where the guess goes far. A few collinear magnetic orders are tried wherever a moment survives, and the relaxation keeps the starting symmetry unless such an order lowers it. All this is at 0 K, for perfectly ordered crystals, without zero-point energy, spin–orbit coupling or a Hubbard U. VASP gives the energies, forces and stresses, and our own optimiser moves the atoms and the cell, with the stress corrected for the finite cutoff."}, "structure": {"cell": {"a": 10.707, "b": 3.686, "c": 4.394}, "sites": [["Ge", "4c", 0.1241, 0.25, 0.1358], ["S", "4c", 0.349, 0.25, 1.0046]], "relaxed_in": "optB88-vdW", "starting_structure": "a measured one from the Crystallography Open Database", "before_relaxation": {"space_group": "Pnma", "cell": {"a": 10.47, "b": 3.641, "c": 4.297}, "sites": [["Ge", "4c", 0.122, 0.25, 0.127], ["S", "4c", 0.3491, 0.25, 0.9989]]}}, "values": {"volume_Å3_per_atom": 21.68, "density_g_per_cm3": 4.01, "formation_energy_eV_per_atom": -0.354, "band_gap_eV": 1.29, "least_direct_gap_eV": 1.31, "magnetic_order": "none"}, "measured": ["Measured at an unlisted temperature: a = 10.470 Å, b = 3.641 Å and c = 4.297 Å (Bissert and Hesse, Acta Crystallographica B 34, 1322, 1978; COD 2107064). The relaxed volume is 5.9% larger. In the measured cell, the relaxed fractional coordinates put every atom within 0.05 Å of its measured place."], "notes_on_the_results": {"notes": ["Relaxed GeS: space group Pnma, 8 atoms in the primitive cell, 21.68 Å³ per atom, 4.01 g/cm³", "Neighbours: Ge has 3 S (2 at 2.47 and 1 at 2.48 Å) [GeS₃ trigonal pyramid]. S has 3 Ge (2 at 2.47 and 1 at 2.48 Å). The shortest Ge–Ge distance is 3.45 Å.", "The strongest bonds, judged by their lengths, form layers, and the shortest contact between those is Ge–S at 3.34 Å.", "Formation energy: −0.354 eV per atom, from Ge (space group Fd-3m) and orthorhombic S₈ (space group Fddd).", "Magnetism: no moments survive from a start with parallel spins.", "Band gap (optB88-vdW): 1.29 eV, indirect, from a point near k = (0, 0, 0.32) to Γ. The least direct gap is 1.31 eV, at Γ. Here k is in the reciprocal axes of the conventional cell."]}, "run_times": {"this_calculation": ["VASP, optB88-vdW single point (8 atoms, 24 k-points, spin-polarised, light settings): 22 s on 16 vCPUs (AMD EPYC).", "The learned potential PET-OMat, finite-difference Hessian to precondition DFT's relaxation, 2 runs (8 atoms): 10 s each on 4 vCPUs (AMD EPYC).", "VASP, optB88-vdW relaxation, 2 runs (8 atoms): 1.9 min (24 k-points, 5 steps) and 2.5 min (120 k-points, 4 steps) on 16 vCPUs.", "VASP, optB88-vdW single point with band energies (8 atoms, 60 k-points, bands at 125 k-points): 1.7 min on 16 vCPUs (Intel Xeon).", "Together these used 1.7 vCPU-hours."]}}